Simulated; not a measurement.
{"formula": "FrTiBr3", "space_group": "C2/m", "property": "band gap and magnetic moments under pressure", "method": {"name": "r²SCAN+U+rVV10 (U = 1.4 eV on Ti), from cells of slightly less and more volume with the shape and atoms relaxed, at 0 K", "program": "dft", "known_error": "In our tests of r²SCAN on nine mostly stiff crystals without moments, the gap's dE/d ln V was on average 1.0 eV from the measured one and its dE/dP 7 meV per GPa, though a soft crystal's error per GPa can be many times that, and those tests say nothing of a magnet's slopes."}, "notes": ["The slopes leave out spin–orbit coupling, which can change them.", "The remaining notes are on the crystal's structure and ground state.", "The crystal's structure is within 0.1 Å of space group P6_3/mmc.", "Nearly all the compounds of Fr from which the hull is built are copies of like elements' compounds, so a missing competing phase is likelier than usual.", "In our tests on five chlorides and bromides, the gap in r²SCAN with a U was up to 1.5 eV too narrow.", "r²SCAN+U+rVV10 can choose the wrong magnetic order, or give one to a crystal that really has none.", "With a U, an order of the d orbitals can distort a crystal far more than it really does."], "caution": "The crystal's structure or ground state is in some doubt; see the notes after the results.", "structure": {"cell": {"a": 13.28, "b": 7.641, "c": 6.511, "beta": 90.17}, "sites": [["Fr", "4i", 0.3331, 0, 0.2493], ["Ti", "2a", 0, 0, 0], ["Ti", "2c", 0, 0, 0.5], ["Br", "4i", 0.1634, 0, 0.7513], ["Br", "8j", 0.081, 0.2459, 0.2531]], "relaxed_in": "r²SCAN+U+rVV10 (U = 1.4 eV on Ti)", "starting_structure": "a guess, made by putting other elements into another crystal's structure, with its cell estimated from like compounds, by learned potentials and a fit to DFT's volumes"}, "values": {"gap_slope_with_pressure_meV_per_GPa": -72.6, "gap_slope_with_log_volume_eV": 1.32, "least_direct_gap_slope_with_log_volume_eV": 1.28, "log_moment_slope_with_log_volume": 0.02, "hydrostatic_bulk_modulus_GPa": 18.2}, "ground_state": {"method": "r²SCAN+U+rVV10", "program": "dft", "energy_above_hull_meV_per_atom": 0, "band_gap_eV": 1.92, "band_gap_with_spin_orbit_eV": 1.91, "magnetic_order": "antiferromagnetic", "kind_of_order_is_decided_in_this_method": false}, "notes_on_the_results": {"notes": ["With 2% less and more volume (steps of 0.02 in ln V), and the shape and atoms relaxed, in the same magnetic order, the pressure changes by +0.39 and −0.34 GPa, which is a bulk modulus of 18.2 GPa. Each 1% of volume changes a by 0.36%, b by 0.35% and c by 0.29%, and the angles too.", "The r²SCAN+U+rVV10 gap changes by −28 meV when squeezed and by +25 meV when stretched, so dE/d ln V is 1.32 eV and dE/dP is −72.6 meV per GPa.", "The least direct gap changes by −26 meV when squeezed and by +25 meV when stretched, so its dE/d ln V is 1.28 eV and its dE/dP is −69.9 meV per GPa.", "The integral of the spin density's size, which is 0.42 μB per atom, changes by −0.05% when squeezed and by +0.05% when stretched, so d ln m/d ln V is 0.02.", "The remaining notes are on the crystal's structure and ground state.", "The crystal's relaxation began in space group P6_3/mmc with 10 atoms in the primitive cell, and didn't keep that symmetry.", "The magnetic order is undecided, since the lowest states are too close to rank with confidence.", "The gap depends on the order: in r²SCAN+U+rVV10 and on the same k-points, another state, with a net moment of 2.0 μB per formula unit, has a gap that is 0.11 eV narrower."]}, "run_times": {"this_property": ["r²SCAN+U+rVV10 relaxation in a fixed cell, 11 runs (20 atoms, 60 k-points, spin-polarised): from 1.9 min (2 steps) to 17 min (5 steps) on 16 vCPUs, summing to 68 min.", "r²SCAN+U+rVV10 single point with band energies, 3 runs (20 atoms, 60 k-points, spin-polarised): from 44 s (bands at 39 k-points) to 2.0 min (bands at 37 k-points) on 16 vCPUs, summing to 3.5 min.", "Together these used 19 vCPU-hours."]}}